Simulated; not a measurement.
{"material": "amorphous SiO₂/largely crystalline HfO₂ with an oxide layer of 75% Na and 25% Sn", "family": "dipole layers between amorphous silica and largely crystalline hafnia", "design": {"dopant": "Sn", "codopant": "Na", "share": 75}, "added_cations_1e14_per_cm2": {"Na": 5.44, "Sn": 1.81}, "method": "Learned potentials made this structure. NEP89 quenched the two films, and PET-MAD relaxed them, and then, with every mass set to 25 u, melted the middle of the stack at 5000 K, held it at 3200 K for 4.5 ps, cooled it to 1400 K in 9 ps and then to 100 K, and relaxed it. r²SCAN at 500 eV (PAW, Γ point, dipole correction) then relaxed it for up to 12 steps, towards 0.12 eV/Å. Atoms tagged 0 stayed where the potentials put them, and those tagged 2 moved as one body. The undoped stacks' and crystalline oxides' values were calculated beforehand in the DFT code, with the same PAW files. A threshold shift is the vacuum step of a blank, which is the same stack with a layer of HfO₂, less this stack's.", "check_against_measurements": "This method missed its check: for six elements, differences between mean shifts were 0.32 V off, where 0.25 was allowed and predicting no change gives 0.44. That supports a large change's direction, and not its size. The other quantities are unchecked. No measured shift was compared for Na. No measured shift was compared for Sn.", "limits": "There is no silicon channel, gate metal or fixed charge, and the layer was put at the interface by hand. The potentials have no explicit long-range electrostatics. PET-MAD's energies favour large dipoles more than r²SCAN's do, so it probably exaggerates differences between layers. The slab's free faces can set its gap. The melt's height is fixed by an assumed volume for each oxide, which the added thickness mostly repeats.", "note": "This is one small glass. Its step scatters from glass to glass by 0.6 to 1.2 V, depending on the layer, so only the mean of many is a prediction. A state's shares are as the DFT code divides it among the atoms, and another division would give other shares.", "zero_of_the_shifts": "The blank only adds HfO₂ to HfO₂, which should shift nothing, yet its vacuum step lies 0.26 ± 0.05 V from that of the stack with no layer, for an unknown cause. So the zero of these shifts is unsure by about that much, and those from the blank were mostly more negative than the measured ones.", "threshold_shift_of_all_cells_V": {"mean": -1.238, "standard_error": 0.077, "cells": 121, "mean_from_the_stack_with_no_layer": -0.966}, "r2SCAN": {"vacuum_step_hafnia_less_silica_eV": -0.569, "slab_gap_eV": 3.747, "highest_filled_state_shares": {"O": 0.95, "Si": 0.0, "Hf": 0.04, "Sn": 0.0, "Na": 0.0}, "lowest_empty_state_shares": {"O": 0.48, "Si": 0.0, "Hf": 0.5, "Sn": 0.01, "Na": 0.01}, "threshold_shift_V": -1.106, "largest_force_left_eV_per_angstrom": 0.072, "dopants": {"Na": {"effective_coordination_number": 3.64, "oxygen_bond_angstrom": 2.343, "share_of_its_oxygens_on_Si": 0.71, "share_of_its_oxygens_on_Hf": 0.38}, "Sn": {"effective_coordination_number": 5.66, "oxygen_bond_angstrom": 2.044, "share_of_its_oxygens_on_Si": 0.17, "share_of_its_oxygens_on_Hf": 0.92}}, "Si_O_Si_bridges": 44, "oxygens_on_one_Si": 8, "O_O_bonds": 0}, "structure_from_the_learned_potentials": {"cell_angstrom": [10.5, 10.5, 29.0], "elements": "O O O Si O O O Si Si Si O O O O Si O O O O O O O O O O Si Si O O O Si Si O Si O O Si O O O Si Si Si O Si O O Si O O O O O O O O Si O Si O O Si Si O Si O Si Si O Si O O O Hf O O Hf O O Hf O O O Hf O O Hf Hf Hf O O Hf Hf O O O Hf Hf O O O O O O O Hf O Hf Hf Hf O O O O O O O Hf O O Hf O O Hf O Hf O O O Hf Hf O Hf O O O O O O O O Hf Hf O Sn Na O Na O Na Na Na Na O O O O Sn O", "tags": "100111011010110110000010100110101110001000001010011100100010110000110111221221111112122221112211212222122111121212221111221121111111212112222121111111111111111", "positions_angstrom": [[2.808, 3.399, 18.2], [8.244, 7.063, 5.362], [1.873, 1.411, 7.181], [4.844, 7.241, 12.751], [3.382, 6.609, 12.628], [2.296, 6.25, 10.348], [1.326, 9.439, 7.451], [7.084, 5.868, 11.198], [9.588, 2.67, 9.723], [7.905, 9.722, 8.658], [6.764, 1.9, 12.358], [9.821, 8.393, 6.64], [6.131, 7.175, 16.988], [1.347, 1.774, 13.141], [4.308, 3.884, 6.571], [3.187, 10.459, 12.348], [5.773, 3.236, 10.244], [9.495, 9.501, 8.987], [7.973, 9.884, 5.447], [5.726, 4.216, 5.847], [7.394, 2.097, 5.715], [3.8, 10.243, 7.676], [0.55, 10.424, 11.514], [7.485, 3.846, 7.764], [7.303, 5.757, 9.575], [7.238, 3.66, 6.151], [0.405, 1.994, 6.931], [0.064, 2.421, 10.994], [7.791, 7.375, 11.466], [1.698, 5.361, 7.917], [1.799, 1.818, 14.713], [2.68, 9.256, 8.298], [3.3, 3.751, 10.754], [2.117, 9.773, 11.447], [8.139, 2.157, 10.196], [7.784, 0.582, 7.777], [1.443, 4.853, 6.387], [3.001, 4.612, 5.876], [4.85, 7.977, 14.206], [8.394, 4.509, 5.372], [8.338, 4.94, 8.622], [3.43, 1.327, 7.571], [1.965, 6.646, 8.857], [0.536, 7.417, 8.914], [6.908, 8.808, 11.419], [4.382, 4.26, 8.175], [9.5, 4.286, 9.56], [0.031, 8.687, 8.043], [7.431, 8.528, 7.619], [2.414, 9.676, 9.837], [7.045, 0.588, 14.598], [5.38, 8.484, 11.767], [0.649, 3.451, 6.294], [0.347, 5.81, 5.584], [7.027, 9.552, 9.978], [4.195, 2.248, 6.484], [9.213, 5.822, 5.899], [9.158, 5.789, 7.526], [7.044, 2.933, 11.142], [9.852, 1.128, 6.051], [1.599, 8.28, 11.883], [0.136, 1.308, 12.204], [8.248, 0.815, 6.223], [3.086, 7.684, 8.238], [8.273, 8.459, 6.204], [10.147, 2.132, 8.326], [1.957, 6.698, 11.909], [4.254, 3.373, 9.584], [3.798, 1.894, 9.043], [7.67, 0.77, 13.159], [0.849, 3.079, 15.172], [7.681, 9.804, 12.42], [9.204, 1.094, 21.362], [5.28, 9.931, 22.063], [6.286, 3.098, 16.178], [4.006, 2.788, 23.26], [5.479, 6.251, 21.75], [0.287, 8.74, 17.143], [9.5, 8.013, 20.92], [1.116, 4.263, 19.061], [5.008, 6.478, 19.596], [2.6, 5.688, 19.316], [4.43, 4.97, 17.05], [2.899, 7.814, 23.007], [8.142, 9.037, 18.722], [1.112, 4.464, 21.567], [5.373, 2.718, 21.72], [7.833, 1.051, 22.898], [0.442, 6.46, 21.55], [0.708, 5.875, 12.404], [10.373, 10.253, 19.298], [2.738, 4.099, 16.209], [2.659, 4.467, 22.869], [3.46, 9.769, 23.455], [8.923, 3.91, 21.086], [7.324, 6.79, 20.652], [0.041, 2.662, 21.827], [4.845, 0.603, 18.952], [6.079, 8.2, 22.552], [6.928, 6.039, 23.247], [3.866, 4.371, 21.224], [6.394, 4.437, 21.343], [0.848, 4.721, 17.098], [8.793, 9.572, 22.86], [1.205, 8.409, 22.097], [9.844, 7.973, 18.734], [8.839, 1.635, 16.627], [1.368, 10.42, 17.498], [8.199, 5.018, 19.5], [8.054, 7.673, 22.421], [1.798, 0.421, 15.521], [9.202, 2.721, 23.38], [9.204, 3.609, 18.397], [1.528, 2.797, 23.432], [1.63, 6.223, 23.311], [1.183, 0.805, 21.892], [3.355, 7.803, 17.248], [6.833, 1.33, 16.507], [7.26, 1.208, 18.558], [1.282, 7.914, 19.622], [10.291, 9.901, 21.298], [3.933, 7.841, 21.348], [2.775, 5.805, 15.261], [4.441, 4.463, 19.036], [6.217, 0.108, 23.638], [6.653, 7.781, 18.791], [2.967, 10.313, 18.682], [0.409, 2.546, 19.882], [5.456, 9.329, 19.753], [3.187, 7.658, 19.218], [6.8, 4.982, 16.385], [5.802, 5.598, 14.868], [7.966, 4.365, 22.745], [5.135, 0.4, 17.046], [6.496, 0.99, 21.333], [0.507, 1.68, 17.579], [10.277, 5.803, 19.682], [6.727, 2.804, 23.228], [9.358, 6.097, 22.758], [3.883, 0.992, 21.384], [4.084, 6.079, 23.269], [9.25, 1.476, 18.774], [2.759, 1.188, 23.031], [6.545, 4.63, 18.502], [9.879, 3.352, 16.47], [4.216, 10.188, 14.504], [5.722, 6.022, 12.024], [1.25, 4.292, 10.799], [3.232, 2.564, 14.886], [9.927, 8.307, 11.353], [1.172, 7.013, 16.084], [3.684, 2.235, 12.364], [9.576, 4.843, 13.485], [7.669, 4.391, 11.714], [8.4, 6.556, 18.177], [9.236, 1.276, 13.024], [5.014, 2.562, 19.596], [4.463, 6.797, 15.842], [8.664, 4.646, 15.594]]}, "structure_after_r2SCAN": {"cell_angstrom": [10.5, 10.5, 29.0], "elements": "O O O Si O O O Si Si Si O O O O Si O O O O O O O O O O Si Si O O O Si Si O Si O O Si O O O Si Si Si O Si O O Si O O O O O O O O Si O Si O O Si Si O Si O Si Si O Si O O O Hf O O Hf O O Hf O O O Hf O O Hf Hf Hf O O Hf Hf O O O Hf Hf O O O O O O O Hf O Hf Hf Hf O O O O O O O Hf O O Hf O O Hf O Hf O O O Hf Hf O Hf O O O O O O O O Hf Hf O Sn Na O Na O Na Na Na Na O O O O Sn O", "tags": "100111011010110110000010100110101110001000001010011100100010110000110111221221111112122221112211212222122111121212221111221121111111212112222121111111111111111", "positions_angstrom": [[2.993, 3.456, 18.142], [8.244, 7.063, 5.362], [1.873, 1.411, 7.181], [4.934, 7.239, 12.763], [3.48, 6.607, 12.569], [2.292, 6.244, 10.348], [1.326, 9.439, 7.451], [7.147, 5.865, 11.197], [9.64, 2.686, 9.731], [7.905, 9.722, 8.658], [6.811, 1.87, 12.339], [9.821, 8.393, 6.64], [6.288, 7.266, 16.93], [1.432, 1.806, 13.133], [4.308, 3.884, 6.571], [3.285, 10.507, 12.314], [5.851, 3.187, 10.182], [9.495, 9.501, 8.987], [7.973, 9.884, 5.447], [5.726, 4.216, 5.847], [7.394, 2.097, 5.715], [3.8, 10.243, 7.676], [0.622, 10.44, 11.532], [7.485, 3.846, 7.764], [7.311, 5.763, 9.57], [7.238, 3.66, 6.151], [0.405, 1.994, 6.931], [0.148, 2.436, 10.975], [7.88, 7.366, 11.45], [1.698, 5.361, 7.917], [1.971, 1.824, 14.684], [2.68, 9.256, 8.298], [3.423, 3.761, 10.793], [2.194, 9.806, 11.45], [8.213, 2.132, 10.212], [7.784, 0.582, 7.777], [1.443, 4.853, 6.387], [3.001, 4.612, 5.876], [4.882, 8.016, 14.189], [8.394, 4.509, 5.372], [8.338, 4.94, 8.622], [3.43, 1.327, 7.571], [1.965, 6.646, 8.857], [0.536, 7.417, 8.914], [6.993, 8.8, 11.419], [4.382, 4.26, 8.175], [9.51, 4.296, 9.557], [0.031, 8.687, 8.043], [7.431, 8.528, 7.619], [2.434, 9.682, 9.834], [7.18, 0.567, 14.581], [5.475, 8.474, 11.779], [0.649, 3.451, 6.294], [0.347, 5.81, 5.584], [7.04, 9.556, 9.981], [4.195, 2.248, 6.484], [9.213, 5.822, 5.899], [9.158, 5.789, 7.526], [7.096, 2.909, 11.126], [9.852, 1.128, 6.051], [1.701, 8.313, 11.91], [0.224, 1.337, 12.201], [8.248, 0.815, 6.223], [3.086, 7.684, 8.238], [8.273, 8.459, 6.204], [10.147, 2.132, 8.326], [2.035, 6.731, 11.915], [4.31, 3.358, 9.582], [3.798, 1.894, 9.043], [7.763, 0.767, 13.132], [1.057, 3.095, 15.177], [7.811, 9.8, 12.387], [9.416, 1.164, 21.288], [5.493, 10.001, 21.989], [6.543, 3.198, 16.082], [4.219, 2.858, 23.187], [5.692, 6.322, 21.677], [0.49, 8.754, 17.083], [9.706, 8.089, 20.848], [1.314, 4.333, 18.997], [5.199, 6.553, 19.518], [2.794, 5.756, 19.259], [4.614, 5.008, 16.969], [3.112, 7.884, 22.933], [8.358, 9.068, 18.638], [1.324, 4.534, 21.494], [5.586, 2.788, 21.646], [8.046, 1.122, 22.825], [0.655, 6.531, 21.476], [0.783, 5.933, 12.453], [10.583, 10.305, 19.219], [2.899, 4.121, 16.147], [2.872, 4.537, 22.796], [3.673, 9.839, 23.382], [9.134, 3.983, 21.015], [7.533, 6.855, 20.57], [0.254, 2.732, 21.754], [5.056, 0.683, 18.905], [6.291, 8.27, 22.478], [7.141, 6.109, 23.174], [4.078, 4.442, 21.151], [6.606, 4.507, 21.27], [1.029, 4.776, 17.035], [9.006, 9.643, 22.787], [1.418, 8.479, 22.024], [10.039, 7.982, 18.663], [9.022, 1.706, 16.538], [1.561, 10.427, 17.488], [8.377, 5.07, 19.438], [8.267, 7.743, 22.348], [2.004, 0.425, 15.486], [9.415, 2.791, 23.306], [9.384, 3.666, 18.33], [1.741, 2.867, 23.359], [1.842, 6.293, 23.238], [1.396, 0.876, 21.818], [3.498, 7.851, 17.183], [7.008, 1.415, 16.449], [7.445, 1.247, 18.48], [1.469, 7.965, 19.58], [10.503, 9.972, 21.225], [4.146, 7.912, 21.275], [2.95, 5.808, 15.191], [4.631, 4.535, 18.969], [6.43, 0.178, 23.564], [6.842, 7.851, 18.728], [3.176, 10.295, 18.655], [0.6, 2.613, 19.809], [5.675, 9.392, 19.671], [3.372, 7.74, 19.162], [7.006, 5.098, 16.327], [6.013, 5.723, 14.802], [8.178, 4.435, 22.672], [5.265, 0.552, 16.989], [6.709, 1.06, 21.26], [0.7, 1.7, 17.516], [10.454, 5.87, 19.608], [6.94, 2.874, 23.155], [9.571, 6.168, 22.684], [4.096, 1.062, 21.311], [4.297, 6.15, 23.196], [9.46, 1.524, 18.695], [2.971, 1.258, 22.957], [6.724, 4.703, 18.431], [10.049, 3.421, 16.414], [4.283, 10.214, 14.598], [5.805, 6.016, 12.037], [1.384, 4.255, 10.992], [3.409, 2.573, 14.8], [10.0, 8.324, 11.474], [1.31, 7.064, 15.901], [3.919, 2.248, 12.414], [9.576, 4.929, 13.419], [7.72, 4.37, 11.689], [8.574, 6.579, 18.073], [9.31, 1.322, 12.993], [5.212, 2.639, 19.526], [4.611, 6.828, 15.825], [8.871, 4.741, 15.536]]}, "run_times": ["melt and quench of 2 cells with the learned potential PET-MAD, 64 runs (159 atoms): 3,221 to 5,228 s each on 4 vCPUs (AMD EPYC, Intel Xeon).", "r²SCAN relaxation, 124 runs (159 atoms): 97 to 925 s each on 16 vCPUs (AMD EPYC, Intel Xeon).", "HSE06 single point, 4 runs (159 atoms): 355 to 766 s each on 16 vCPUs (AMD EPYC, Intel Xeon)."]}